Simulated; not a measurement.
{"formula": "Na2B2S7", "space_group": "C2/c", "property": "relaxed structure and formation energy", "method": {"name": "r²SCAN", "program": "dft", "known_error": "On compounds other than oxides and halides in our tests, it missed measured formation enthalpies by 0.06 eV per atom and volumes by 1.6% on average. Its competing phases and elements may have used any of our builds. Put on one zero, their energies agreed within 0.13 meV per atom in nine of ten, but about one magnetic run in fifty ended in another state."}, "notes": ["A learned potential took the relaxation's first steps, and DFT finished it. No distortion of lower symmetry was looked for, except any that an order of spins or orbitals brings, so the crystal may be unstable against one.", "The hull is built from a list of measured and predicted phases of these elements, in the same method. Most of those were relaxed by a learned potential and then loosely by DFT, which in a few left the potential's cell as it was.", "A label such as S1 counts that element's sites, in the structure's order.", "The formation energy is relative to bcc Na, α-rhombohedral B and orthorhombic S₈.", "Our list of phases has no other structure of this formula, so none was compared.", "The gap in r²SCAN is typically 20 to 30% too narrow, by our tests."], "values": {"formation_energy_eV_per_atom": -0.669, "energy_above_hull_meV_per_atom": 1, "cohesive_energy_eV_per_atom": 3.87, "band_gap_eV": 2.71, "gap_is_direct": false, "least_direct_gap_eV": 2.79, "density_g_per_cm3": 2.2, "volume_Å3_per_atom": 20.06, "magnetic_order": "none", "dimensions_of_bonding": 3, "is_polar": false, "nearest_neighbours_Å": {"B–S": 1.9, "Na–S": 2.93}, "neighbours": {"Na": "9 S at 2.93 to 3.49 Å [1 more S at 3.78 Å]", "B": "4 S (1 at 1.90, 1 at 1.91 and 2 at 1.92 Å)", "S1": "2 B at 1.92 Å (99° apart) and 2 Na at 3.36 Å", "S2": "1 B at 1.92 Å, 1 S at 2.08 Å (B–S–S 97°) and 3 Na (1 at 3.19, 1 at 3.20 and 1 at 3.48 Å)", "S3": "1 B at 1.90 Å, 1 S at 2.10 Å (B–S–S 106°) and 2 Na at 2.99 and 3.07 Å", "S4": "1 B at 1.91 Å, 1 S at 2.10 Å (B–S–S 104°) and 2 Na at 2.93 and 3.12 Å"}, "shortest_distances_of_other_pairs_Å": {"Na–B": 3.5, "Na–Na": 3.97}, "lowest_mixture_of_other_formulas": [{"formula": "Na2B2S5", "space_group": "Pnma", "share_of_atoms": 0.818, "formation_energy_eV_per_atom": -0.819, "structure_is_from": "the Materials Project"}, {"formula": "S", "share_of_atoms": 0.182}], "energy_above_that_mixture_meV_per_atom": 1}, "structure": {"cell": {"a": 14.122, "b": 6.433, "c": 11.287, "beta": 120.62}, "sites": [["Na", "8f", 0.1052, 0.2292, 0.0352], ["B", "8f", 0.1177, 0.2845, 0.351], ["S", "4e", 0, 0.4774, 0.25], ["S", "8f", 0.0813, 0.0112, 0.2729], ["S", "8f", 0.1296, 0.3097, 0.5262], ["S", "8f", 0.2399, 0.3834, 0.3389]], "relaxed_in": "r²SCAN", "before_relaxation": {"source": "a guess, made by putting other elements into another crystal's structure, and relaxing or resizing it with learned potentials", "space_group": "C2/c", "cell": {"a": 14.181, "b": 6.532, "c": 11.344, "beta": 121.15}, "sites": [["Na", "8f", 0.1053, 0.2342, 0.0397], ["B", "8f", 0.1182, 0.2874, 0.3513], ["S", "4e", 0, 0.4772, 0.25], ["S", "8f", 0.0813, 0.0182, 0.2727], ["S", "8f", 0.1305, 0.3107, 0.5262], ["S", "8f", 0.2406, 0.3852, 0.3408]]}}, "notes_on_the_results": {"notes": ["Through its 9 S, Na shares faces with 2 Na, edges with 1 Na and 3 B, and corners with 6 Na and 4 B. Through its 4 S, B shares edges with 3 Na, and corners with 4 Na and 1 B (B–S–B 99°).", "The relaxed crystal is itself among the listed phases, one built by analogy with a form of K₂B₂S₇.", "No moments survive from a start with parallel spins.", "The band gap is indirect, from Γ to a point near k = (0, 0.55, 0). The least direct gap lies at Γ. Here k is in the reciprocal axes of the conventional cell."]}, "run_times": {"relaxation_and_ground_state": ["The learned potential PET-MAD, first guess at the structure, which DFT may not use (22 atoms): 13 s on 4 vCPUs (AMD EPYC).", "r²SCAN single point (22 atoms, 24 k-points, spin-polarised): 21 s on 4 vCPUs (Intel Xeon).", "r²SCAN single point (22 atoms, 100 k-points): 10 s on 16 vCPUs (Intel Xeon).", "r²SCAN relaxation (22 atoms, 24 k-points, 6 steps): 13 s on 16 vCPUs (Intel Xeon).", "r²SCAN single point with band energies, 5 runs (22 atoms, 24 k-points): from 5 s (bands at 60 k-points) to 15 s (bands at 30 k-points) on 16 vCPUs, summing to 52 s.", "Together these used 22 vCPU-minutes."]}}